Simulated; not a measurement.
{"formula": "NiRu2Pt", "space_group": "Pmm2", "property": "band gap", "method": {"name": "HSE06, without phonons or spin–orbit coupling", "program": "dft", "known_error": "In our tests HSE06 closed several narrow gaps, of up to 0.3 eV, and an optical one of 0.75 eV. A zero can also be false where the real crystal has a lower symmetry."}, "caution": "The crystal's structure or ground state is in some doubt; see the notes after the results.", "values": {"band_gap_eV": 0.0}, "structure": {"cell": {"a": 2.684, "b": 3.706, "c": 5.338}, "sites": [["Ni", "1a", 0, 0, 0], ["Ru", "1a", 0, 0, 0.4764], ["Ru", "1d", 0.5, 0.5, 0.2471], ["Pt", "1d", 0.5, 0.5, 0.756]], "relaxed_in": "r²SCAN", "starting_structure": "a calculated one from the Alexandria database"}, "ground_state": {"method": "r²SCAN", "program": "dft", "energy_above_hull_meV_per_atom": 90, "band_gap_eV": 0.0, "band_gap_with_spin_orbit_eV": 0.0, "magnetic_order": "antiferromagnetic", "kind_of_order_is_decided_in_this_method": false}, "notes_on_the_results": {"notes": ["The remaining notes are on the crystal's structure and ground state.", "The magnetic order is undecided, since the lowest states are too close to rank with confidence. DFT often gives a metal weak moments that the real one lacks, so this one's may not be real."]}, "run_times": {"this_property": ["HSE06 single point with band energies (8 atoms, 144 k-points, bands at 9 k-points, spin-polarised): 1.7 min on 16 vCPUs (Intel Xeon).", "HSE06 single point (8 atoms, 144 k-points, spin-polarised): 64 s on 16 vCPUs (Intel Xeon).", "Together these used 44 vCPU-minutes."]}}